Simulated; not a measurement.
{"property": "XPS core-level shifts at a defect", "host": "rock-salt MgO", "formula": "MgO", "space_group": "Fm-3m", "defect": "Na on a site of Mg next to a vacancy of O", "symbol": "Na_Mg–v_O(+1)", "charge": 1, "series": ["Core-level shifts of Na in rock-salt MgO", "Core-level shifts of the host's atoms around a guest on a site of Mg next to a vacancy of O in rock-salt MgO"], "method": "Every value is calculated by DFT, and not measured, in the plane-wave PAW program VASP 6.6.1. The cell has 160 sites, on a lattice from r²SCAN in our DFT code, with one mean-value k-point, a cutoff of 410 eV, a finer grid for the density than usual and the PAW files Mg_GW, Na_pv and O. The start is the lowest state of this charge in an earlier search of many sites, shapes and spins, in r²SCAN and HSE06. Its relaxation is in the meta-GGA r²SCAN, as a closed shell. That state's bonds, charges and core levels are used to choose at most three atoms, within 5.5 Å of the defect. On that structure, r²SCAN, the screened hybrid HSE06 and the GGA PBEsol give each one's binding energy as the difference of two total energies (ΔSCF), without and with a whole core hole. Its electron leaves the cell, the valence electrons relax, and the atoms and the other core electrons are held. The hole has no spin, and there is no spin–orbit coupling. Such an energy holds a constant of the PAW file, so only its shift is given, from a reference in the same supercell. Our own code aligns each cell with the perfect one by its far atoms' core levels, and takes out the potential of a charged defect's images, as Kumagai and Oba's point charges (Phys. Rev. B 89, 195205) in the crystal's calculated static permittivity. Bader charges are from critic2, with the smooth valence density summed in the whole density's basins, so they can differ from all-electron ones. The warm-ups start from neutral atoms' density, which in a charged cell draws a harmless warning from VASP's mixer (BRMIX).", "definitions": "A positive shift is to a higher binding energy. It's that between two peaks of one sample, with one Fermi level, in the limit of few defects. A defect that moves the Fermi level also moves all the peaks together, which isn't counted. A charged defect's own potential is counted, with no screening by free carriers or by a nearby defect of the other sign. The initial-state part is from the Kohn–Sham core level in the ground state, and the screening part is the rest, which is negative where the electrons screen the hole better than at the reference. The final state is the one that an SCF with a closed shell reached, and there are no satellites, widths or intensities. Few atoms lie beside a dilute defect, so a shift doesn't show that its peak could be seen. A small v is a vacancy.", "lab_check": "This method missed its lab check, whose mark was a mean miss of 25%. On 36 shifts of a host's atom with one or two known bonds changed, r²SCAN's mean miss was 0.63 eV, or 56% of the measured shifts' mean size (59% in HSE06 and 52% in PBEsol). Of the 34 that were measured at 0.3 eV or more, it gave 33 the right sign and 1 almost no shift, but it gave the smaller shift of Si–H in silicon the wrong sign. All are lines of O, C, Si, Ge or As, so no metal's line was checked, and none was measured at a lone defect in a bulk crystal. They are of the same bond at a surface, at an interface or in a film, where its strain, screening and charge differ. Our shift was too large in 13 of the 14 where our defect was charged (mostly O–H), and too small in 15 of the 22 where it was neutral. On 6 shifts between two forms of a guest, mostly in heavily doped or implanted samples, r²SCAN's mean miss was 2.55 eV (89%), with every sign right. Most of that miss is from two shifts in SiO₂ between forms of opposite charge, which it made about 2.5 times too large.", "known_error": "In our tests in r²SCAN, a cell about twice as large moved 35 shifts at 16 charged defects by a mean 0.02 eV (1.5% of their mean size) and at most 0.08, and 12 shifts at 6 neutral ones by a mean 0.04 eV (6%) and at most 0.15, at a deep defect in silicon. A cutoff of 600 eV with harder PAW files for the light elements moved 20 shifts by a mean 0.01 eV (0.7%). Like atoms' core levels in the perfect cells differ by up to 0.04 eV, and mostly by under 0.01, so a shift of under 0.1 eV means little. Searching 61 defects again, with three times the random moves, found a lower state at 7 of their 183 stable charges (4%).", "notes": ["In our test on one pair of gas molecules, the frozen core of this PAW file for Mg made the Mg 2p shift 13% larger than all-electron ΔSCF's in PySCF."], "lines": [{"line": "Na 1s", "atom": "Na1", "which": "the defect's own Na", "neighbours_in_r²SCAN": "5 O at 2.17 to 2.21 Å", "Bader_charge_in_r²SCAN_e": 0.81, "against": "the line of Na_Mg(-1) in the same crystal", "shift_eV": {"r²SCAN": 1.49, "HSE06": 1.53, "PBEsol": 1.43}, "agreement_between_methods": "The three methods agree on the sign. They span 0.10 eV, or 7% of their mean size.", "parts_in_r²SCAN_eV": {"initial_state": 1.51, "screening": -0.02}, "alignment_and_images_included_in_r²SCAN_eV": 0.7, "reference_sites_in_r²SCAN": [{"neighbours": "6 O at 2.22 Å", "Bader_charge_e": 0.82}]}, {"line": "O 1s", "atom": "O2", "which": "the O whose bonds the defect changes most, or one of several such, which is on or near a site of its own, 2.2 Å from the nearest part of the defect", "neighbours_in_r²SCAN": "5 Mg at 2.01 to 2.09 Å and 1 Na at 2.17 Å", "Bader_charge_in_r²SCAN_e": -1.65, "against": "the line of O in the perfect crystal", "shift_eV": {"r²SCAN": -0.15, "HSE06": -0.14, "PBEsol": -0.13}, "agreement_between_methods": "The three methods agree on the sign. They span 0.02 eV, or 14% of their mean size.", "parts_in_r²SCAN_eV": {"initial_state": -0.2, "screening": 0.05}, "alignment_and_images_included_in_r²SCAN_eV": 0.31, "reference_sites_in_r²SCAN": [{"neighbours": "6 Mg at 2.10 Å", "Bader_charge_e": -1.67}]}, {"line": "Mg 2p", "atom": "Mg7", "which": "the Mg whose bonds the defect changes most, or one of several such, which is on or near a site of its own, 2.3 Å from the nearest part of the defect", "neighbours_in_r²SCAN": "5 O at 1.96 to 2.07 Å", "Bader_charge_in_r²SCAN_e": 1.65, "against": "the line of Mg in the perfect crystal", "shift_eV": {"r²SCAN": 0.75, "HSE06": 0.77, "PBEsol": 0.72}, "agreement_between_methods": "The three methods agree on the sign. They span 0.05 eV, or 7% of their mean size.", "parts_in_r²SCAN_eV": {"initial_state": 0.79, "screening": -0.04}, "alignment_and_images_included_in_r²SCAN_eV": 0.3, "reference_sites_in_r²SCAN": [{"neighbours": "6 O at 2.10 Å", "Bader_charge_e": 1.67}]}], "structure_in_r²SCAN": {"shape": "One Na lies on a 6-fold site of Mg, with 5 O at 2.17 to 2.21 Å. A 6-fold site of O is empty, 2.14 Å from the Na.", "largest_force_eV_per_Å": 0.02, "triplet_above_the_closed_shell_at_this_structure_and_k_point_eV": 3.37, "nearest_and_most_shifted_atoms": {"columns": "atom, x, y and z (Å from the defect's middle), Bader charge (e), and initial-state shift (eV; Mg 2p, Na 1s and O 1s) from its own site in the perfect crystal, or for one of the defect's own atoms from its reference", "rows": ["Na1 -1.067 0.000 -0.002 +0.81 +1.51", "O2 -3.242 0.000 0.001 -1.65 -0.20", "O3 -0.983 0.001 -2.200 -1.65 +0.09", "O4 -0.984 0.001 2.204 -1.65 +0.09", "O5 -0.986 -2.206 0.001 -1.65 +0.09", "O6 -0.986 2.207 0.001 -1.65 +0.09", "Mg7 3.355 0.001 0.003 +1.65 +0.79", "Mg8 1.045 0.000 -2.317 +1.65 +0.68", "Mg9 1.043 0.000 2.323 +1.65 +0.69", "Mg10 1.044 -2.324 0.002 +1.65 +0.68", "Mg11 1.044 2.325 0.001 +1.65 +0.68", "O12 3.109 0.000 -2.046 -1.68 +0.71", "O13 3.108 0.001 2.054 -1.68 +0.71", "O14 3.109 -2.051 0.003 -1.68 +0.70", "O15 3.110 2.054 0.003 -1.68 +0.70", "O16 1.067 2.055 -2.049 -1.68 +0.71", "O17 1.067 -2.054 -2.050 -1.68 +0.70", "O18 1.066 -2.055 2.055 -1.68 +0.70", "O19 1.066 2.056 2.055 -1.68 +0.70"]}, "references": {"Na_Mg(-1)": "One Na lies on a 6-fold site of Mg, with 6 O at 2.22 Å."}, "primitive_cell_Å": ["2.1019 -2.1019 0.0000", "-2.1019 0.0000 -2.1019", "2.1019 2.1019 0.0000"], "supercell_matrix": [[1, 4, 5], [-1, -2, 3], [3, -2, -1]], "nearest_image_Å": 12.6}, "run_times": ["r²SCAN relaxation in VASP, with core levels and a triplet's single point, 2 runs (159 to 160 atoms): 269 to 510 s each on 16 vCPUs (AMD EPYC).", "r²SCAN relaxation of the perfect cell in VASP, with core levels (160 atoms): 172 s on 16 vCPUs (AMD EPYC).", "r²SCAN single point in VASP, and its Bader charges in critic2, 3 runs (159 to 160 atoms): 252 to 406 s each on 16 vCPUs (AMD EPYC, Intel Xeon).", "r²SCAN single points without a core hole and with each, in VASP, from a semilocal warm-up, 4 runs (159 to 160 atoms): 284 to 688 s each on 16 vCPUs (AMD EPYC, Intel Xeon).", "HSE06 single point without a core hole, in VASP, from a semilocal warm-up, 3 runs (159 to 160 atoms): 518 to 738 s each on 16 vCPUs (AMD EPYC).", "HSE06 single point with a core hole, in VASP, from a semilocal warm-up, 6 runs (159 to 160 atoms): 461 to 887 s each on 16 vCPUs (AMD EPYC).", "PBEsol single points without a core hole and with each, in VASP, from a semilocal warm-up, 4 runs (159 to 160 atoms): 120 to 198 s each on 16 vCPUs (AMD EPYC, Intel Xeon).", "PBEsol single point without a core hole, in VASP, from a semilocal warm-up (160 atoms): 72 s on 16 vCPUs (AMD EPYC)."]}